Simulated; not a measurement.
{"formula": "AgMgInSe3", "space_group": "Cm", "property": "second-order optical susceptibility", "method": {"name": "r²SCAN perturbation theory to third order, for the electrons at low frequency with the ions held, on the structure from r²SCAN+rVV10", "program": "The DFT code, with our own scripts for the figures over directions", "known_error": "The error of these figures isn't known, since our tests against measurement counted no such run."}, "notes": ["The response has local fields but no excitons, and keeps r²SCAN's own gap, which is about 0.7 eV on its k-mesh, though a mesh can miss the band edges.", "The remaining notes are on the crystal's structure and ground state.", "r²SCAN+rVV10 puts Cu's and Ag's filled d levels too high, so such a compound's gap is typically 0.6 to 1.1 eV too narrow, and can close."], "structure": {"cell": {"a": 14.105, "b": 4.231, "c": 6.042, "beta": 115.62}, "sites": [["Ag", "2a", 0, 0, 0], ["Mg", "2a", 0.3367, 0, 0.3397], ["In", "2a", 0.6652, 0, 0.652], ["Se", "2a", 0.1716, 0, 0.9194], ["Se", "2a", 0.4973, 0, 0.2547], ["Se", "2a", 0.8312, 0, 0.5721]], "relaxed_in": "r²SCAN+rVV10", "starting_structure": "a calculated one, made by putting other elements into a structure from the Materials Project or the Crystallography Open Database and relaxing it with the learned potential PET-OMat"}, "values": {"powder_d_pm_per_V": null, "largest_d_with_pump_and_harmonic_polarised_alike_pm_per_V": null}, "ground_state": {"method": "r²SCAN+rVV10", "program": "dft", "energy_above_hull_meV_per_atom": 26, "magnetic_order": "none"}, "notes_on_the_results": {"notes": ["This run failed a check, so its figures are only in these notes, as calculated, and aren't given as values. In r²SCAN+rVV10 the least direct gap is only 0.70 eV, just under our limit of 0.7 eV, below which a response of third order depends strongly on the gap, and may not be converged.", "d = χ⁽²⁾/2 in pm/V, with x along a, y along b and z normal to both: d₁₁ = +37.6, d₃₁ = −16.6, d₁₃ = −16.3, d₃₃ = −7.55, d₁₂ = +3.95, d₃₂ = +0.33, and symmetry gives the rest.", "Kurtz and Perry's root mean square over orientations, as for a powder, is 21.2 pm/V. With the pump and its harmonic polarised alike, d reaches 43.1 pm/V, at θ = 78° from z and φ = 180° from x.", "The electrons' refractive index at low frequency is 2.495 for light polarised at θ = 83° from z and φ = 180° from x; 2.528 at θ = 7° from z and φ = 0° from x; 2.552 along b (x lies along a, and z is normal to a and b). Miller's ratio, the powder's d over the cube of the mean susceptibility of 5.38, is 0.136 pm/V. The run bounds its own numerical error at 0.18 pm/V in an entry of d."]}, "run_times": {"this_property": ["r²SCAN DFPT Raman tensors and χ⁽²⁾ with their ground state (6 atoms, 144 k-points, 700-point k-mesh for the density and further k-points of its own for the field's response): 7.5 min on 16 vCPUs (AMD EPYC)."]}}